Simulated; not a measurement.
{"material": "Fd-3m MgCu₂(111) on P6₃/mmc C(0001)", "family": "joints between two conductors", "design": {"substrate": "C P6_3/mmc", "film": "MgCu2", "fit": 1}, "method": "One abrupt interface between two stoichiometric slabs in vacuum, at 0 K, with the film strained to the substrate. Indices are on the axes of each space group's standard setting. Each crystal was relaxed beforehand in r²SCAN+rVV10 in VASP. The learned potential PET-MAD ranked its faces and endings, and with D3 chose the arrangement, and but for magnetic metals and some other magnets set the film's thinning and inner displacements and each slab's far face, which DFT holds as they are. r²SCAN+rVV10 in our DFT code (PAW, 480 eV, dipole correction) relaxed up to 6 Å on each side of the interface, and the same atoms of each slab alone, for up to three pairs of endings. The values are those of the pair with the highest work of separation less the cost of its two cuts, which is the potential's less what the bare slabs gain in DFT.", "check_against_measurements": {"summary": "The works were compared with published values for 30 pairs. The 6 pairs of solid elements, whose values rest on estimated surface energies, were 0.27 J/m² off (root mean square), but the 24 of a metal on a carbide, nitride or boride, mostly measured as liquid drops and then raised by 28% (the median by which the solid metals' calculated surface energies exceed their liquids' measured surface tensions), were 1.3 J/m² too high on average, and their differences hardly beat predicting none (1.15 against 1.26 J/m²). The work functions of 41 faces, nearly all of elements, were 0.31 eV off, and 0.11 eV too low on average. Works between other compounds, and the distance, are unchecked. About a fifth of the library was added after this comparison: most of its magnets, ordered alloys and semimetals, every crystal of over 24 atoms, and those with Pr, Nd or a noble gas.", "properties": {"work of separation": {"bar": "missed, with an error in a change of 1.18 J/m², against a bar of 0.45 and 1.44 for predicting no change", "least_change_taken_as_resolved": "1.45 J/m²"}, "contact potential": {"bar": "missed, with an error in a change of 0.41 eV, against a bar of 0.30 and 0.82 for predicting no change", "least_change_taken_as_resolved": "0.45 eV"}}}, "warnings": ["Nothing tests how far the two crystals would react in time, or whether this interface could be grown. Other faces, endings or oxygen contents can give very different values."], "caution": "Some of these results are doubtful; see the notes after them.", "substrate": {"formula": "C", "space_group": "P6_3/mmc", "lattice_lengths_A": [2.456, 2.456, 6.64], "face": "(0001)", "cells_in_the_ending": 1, "outer_planes_before_relaxing": "C₂, C₂ at 3.3 Å", "bare_work_function_eV": 4.3}, "film": {"formula": "MgCu2", "space_group": "Fd-3m", "lattice_lengths_A": [6.94, 6.94, 6.94], "face": "(111)", "cells_in_the_ending": 1, "outer_planes_before_relaxing": "Cu₃, Mg at 1.5 Å, Cu at 2.0 Å, Mg at 2.5 Å", "on_the_relaxed_bare_face": "each element's outermost atom lies at a depth of 0.0 Å for Cu and 1.2 Å for Mg", "note": "The lattice lengths are the unstrained crystal's, and the bare levels the strained film's.", "bare_work_function_eV": 4.5}, "fit": "1 cell of MgCu₂(111) on 4 of C(0001), with [01-1] along [11-20], in 20.9 Å² and 50 atoms; the film is strained by +0.1% and +0.1% in the plane and +0.1% along its normal", "values": {"work_of_separation_J_per_m2": 0.48, "shortest_distance_across_A": 2.88, "contact_potential_eV": 0.2}, "standard_errors": {"contact_potential_eV": 0.08}, "definitions": {"work_of_separation_J_per_m2": "The energy to part the interface into two relaxed slabs, with the film still strained.", "shortest_distance_across_A": "The shortest distance between an atom of the substrate and one of the film.", "contact_potential_eV": "The film's work function less the substrate's, on the bare faces that join.", "standard_errors": "Rough allowances for tied endings, a field in a slab, charge in r²SCAN's bands or a semimetal's gap on the k-mesh. They aren't statistical, and leave out the method's own error."}, "search": ["the learned potential PET-MAD, with D3's dispersion, relaxed 48 placings of 3 pairs of endings, and has a work of separation of 0.53 J/m² for this one", "C ends, before relaxing and in one cell of its face, in C₂, C₂ at 3.3 Å", "MgCu₂ ends, before relaxing and in one cell of its face, in Cu₃, Mg at 1.5 Å, Cu at 2.0 Å, Mg at 2.5 Å"], "other_endings": ["in the same DFT with MgCu₂ ending in Mg, Cu₃ at 1.5 Å, which ranks 0.09 J/m² behind: contact potential −1.00 eV and work of separation 0.47 J/m², with a bare work function of 3.30 eV for MgCu₂ and Mg–C nearest across (its joined cell's furthest atom, of Mg, moved 0.18 Å)", "in the same DFT with MgCu₂ ending in Mg, Cu at 0.5 Å, Mg at 1.0 Å, Cu₃ at 2.5 Å, which ranks 0.15 J/m² behind: contact potential −0.30 eV and work of separation 0.32 J/m², with a bare work function of 4.00 eV for MgCu₂ and Mg–C nearest across (its joined cell's furthest atom, of C, moved 0.23 Å)"], "bonding": "shortest distance across 2.88 Å (Cu–C, the film's atom first); contacts within 1.17 times their covalent radii and 0.7 Å of both atoms' shortest: none", "structure": {"cell_A": [[4.912, 0.0, 0.0], [-2.456, 4.254, 0.0], [0.0, 0.0, 38.4]], "symbols": "C C C C C C C C C C C C C C C C C C C C C C C C C C C C C C C C Mg Cu Mg Cu Cu Cu Mg Cu Mg Cu Cu Cu Mg Cu Mg Cu Cu Cu", "substrate_atoms": 32, "positions_from_the_learned_potential_A": [[2.44, 4.25, 7.49], [-0.02, 1.41, 7.49], [2.45, 4.25, 11.0], [1.22, 0.71, 11.0], [-2.43, 4.25, 14.48], [0.03, 1.42, 14.48], [-2.41, 4.24, 17.92], [1.27, 0.7, 17.93], [3.66, 2.12, 7.49], [-1.25, 3.54, 7.49], [3.68, 2.12, 11.0], [-0.01, 2.83, 11.0], [-1.2, 2.13, 14.48], [-1.2, 3.54, 14.48], [-1.18, 2.12, 17.93], [0.04, 2.82, 17.92], [-0.02, 4.25, 7.49], [2.44, 1.41, 7.49], [-0.01, 4.25, 11.0], [3.68, 0.71, 11.0], [0.03, 4.25, 14.48], [2.48, 1.42, 14.48], [0.04, 4.24, 17.93], [3.73, 0.7, 17.93], [1.21, 2.12, 7.49], [1.21, 3.54, 7.49], [1.22, 2.12, 11.0], [2.45, 2.83, 11.0], [1.25, 2.13, 14.48], [1.25, 3.54, 14.48], [1.27, 2.12, 17.93], [2.5, 2.83, 17.93], [-2.41, 4.24, 30.91], [2.5, 1.41, 30.5], [0.05, 2.82, 29.98], [2.5, 2.82, 28.5], [3.73, 0.69, 28.51], [1.27, 0.7, 28.51], [0.05, 2.82, 26.99], [-2.41, 4.24, 26.52], [2.5, 1.41, 26.04], [0.05, 1.41, 24.54], [-1.19, 3.54, 24.53], [1.28, 3.54, 24.53], [2.5, 1.41, 23.07], [0.05, 2.83, 22.57], [-2.41, 4.24, 21.96], [2.5, 0.01, 20.68], [1.29, 2.11, 20.68], [-1.2, 2.11, 20.68]], "relaxed_positions_A": [[2.44, 4.25, 7.49], [-0.02, 1.41, 7.49], [2.45, 4.25, 11.0], [1.22, 0.71, 11.0], [-2.41, 4.24, 14.44], [0.04, 1.41, 14.44], [-2.44, 4.26, 17.81], [1.24, 0.71, 17.82], [3.66, 2.12, 7.49], [-1.25, 3.54, 7.49], [3.68, 2.12, 11.0], [-0.01, 2.83, 11.0], [-1.18, 2.11, 14.44], [-1.19, 3.53, 14.44], [-1.21, 2.13, 17.83], [0.01, 2.84, 17.82], [-0.02, 4.25, 7.49], [2.44, 1.41, 7.49], [-0.01, 4.25, 11.0], [3.68, 0.71, 11.0], [0.04, 4.24, 14.44], [2.5, 1.41, 14.44], [0.02, 4.26, 17.83], [3.7, 0.71, 17.82], [1.21, 2.12, 7.49], [1.21, 3.54, 7.49], [1.22, 2.12, 11.0], [2.45, 2.83, 11.0], [1.27, 2.11, 14.44], [1.27, 3.53, 14.44], [1.24, 2.13, 17.83], [2.47, 2.84, 17.82], [-2.39, 4.23, 30.95], [2.52, 1.4, 30.54], [0.07, 2.81, 30.03], [2.52, 2.81, 28.55], [3.75, 0.68, 28.55], [1.29, 0.68, 28.55], [0.07, 2.81, 27.04], [-2.39, 4.23, 26.56], [2.52, 1.4, 26.08], [0.05, 1.4, 24.57], [-1.18, 3.53, 24.57], [1.28, 3.54, 24.57], [2.5, 1.41, 23.1], [0.05, 2.82, 22.6], [-2.41, 4.24, 21.98], [2.5, 0.01, 20.71], [1.29, 2.11, 20.72], [-1.2, 2.11, 20.71]], "largest_force_eV_per_A": 0.035}, "notes_on_the_results": {"warnings": ["C has few states at its Fermi level, which its faces, strain or doping can therefore move, and it's calculated without spin–orbit coupling. On this k-mesh its slab shows a gap of 0.15 eV, within which that level is unsure, and the standard errors allow half of it."]}, "run_times": ["structure search with the learned potential PET-MAD and D3 (50 atoms): 200 s on 16 vCPUs (AMD EPYC).", "r²SCAN+rVV10 relaxation of a slab in our DFT code, 7 runs (18 to 50 atoms): 20 to 152 s each on 16 vCPUs (AMD EPYC, Intel Xeon).", "r²SCAN+rVV10 single point of a slab in our DFT code, 7 runs (18 to 50 atoms): 34 to 458 s each on 16 vCPUs (AMD EPYC, Intel Xeon)."]}